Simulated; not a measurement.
{"property": "capture of carriers at a defect's level", "host": "hexagonal La₂O₃", "formula": "La2O3", "space_group": "P-3m1", "defect": "Cr on a site of La", "symbol": "Cr_La", "level": "(+1/0)", "series": ["Capture at the levels of Cr_La in hexagonal La₂O₃", "Capture at the (+1/0) level of Cr_La in hexagonal La₂O₃, alone and with a neighbouring defect", "Capture at the (+1/0) level of defects on a site of La in hexagonal La₂O₃", "Capture at the (+1/0) level of Cr on a cation's site, in several hosts"], "method": "Every value is calculated by DFT, and not measured, in our plane-wave PAW DFT code. Each is under its method's name: the screened hybrid HSE06; DD-r²SCAN, which is r²SCAN with a share of 1/ε∞ = 0.225 of unscreened exact exchange; the middle-range hybrid HISS; or plain r²SCAN, whose gap is too narrow. The cell has 120 sites, on r²SCAN's lattice, with one mean-value k-point and smooth cutoffs centred on 510 eV (HSE06 and HISS) and 540 eV (DD-r²SCAN and r²SCAN). Each charge's start came from a search of many sites, shapes and spins in r²SCAN and HSE06. HSE06 relaxed those starts. To find two states that a downhill path joins, one charge's structure is then given the other charge and relaxed. Each method relaxed both states at those spins, and followed each along the line through the minima, with closed shells kept unpolarised. Lower electronic states were searched for at both minima's structures, and not at the other points. The points take a looser SCF tolerance than the default, which moved a test's energy by under 0.2 meV. Where the carrier leaves its orbital on the defect, the difference of the two curves is extended as a straight line. Levels have Kumagai and Oba's correction (Phys. Rev. B 89, 195205), and count from that method's own band edges. The ions beyond the cell are added, as a second vibration that a point charge displaces, to the relaxation energies, Huang–Rhys factors, light, barriers and cross-sections. Cross-sections follow Alkauskas, Yan and Van de Walle (Phys. Rev. B 90, 075202), on each method's anharmonic curves. All take HSE06's electron–phonon coupling with the bands within 26 meV of the edge, uncorrected for the cell's charge, and a point charge's Sommerfeld factor at HSE06's harmonic mean mass. That analysis is by our own code. There is no spin–orbit coupling, dispersion term, vibrational entropy or narrowing of the gap by vibrations.", "lab_check": {"result": "This kind missed most of the marks that were set before it was compared with measurements. Only its levels passed. The figures are HSE06's, mostly for Si, Ge and GaN, and no gate oxide or silicon nitride was checked.", "levels": "Passed in HSE06 and DD-r²SCAN, and missed in the other two. 55 of 57 were found, and missed by 0.13 eV on average (10% of the gap), and by up to 0.67. DD-r²SCAN's missed by 0.13, HISS's by 0.18 and r²SCAN's by 0.28. Differences within a host missed by 0.14 eV, which is 90% of their mean size, though those over 0.2 eV had the right sign in 93% of pairs. The only three in oxides (Ga₂O₃ and ZnO) were all about 0.4 eV too shallow (34 to 71% of their depth). HSE06's gaps of GaN and AlN are 8% too narrow, and the other hybrids' 5 to 16% too wide. Oxides' gaps may be further off.", "relaxation_energies": "Missed. 20 were too large by 0.17 eV on average (53% of the measured mean), as an offset and not a factor, and the other hybrids' were larger still. In GaN about 0.07 eV of that comes from how the measured ones are defined. Changes within a host were good to 28%, and those over 0.1 eV had the right sign in 96% of pairs. Ten phonon energies were 37% too low, largely as they leave out the ions beyond the cell.", "light": "Missed. All 16 energies were too low, by 0.45 eV on average (17%; DD-r²SCAN's missed by 12% and HISS's by 11%) and by up to 1.3 in ZnO, though changes over 0.2 eV within a host all had the right sign. Ten widths in GaN were within 11% on average, but their order was unreliable.", "cross_sections": "Missed badly. 30 of 44 got a value. The 16 that release under three times their relaxation energy were off by a median factor of 10, and by up to 10⁵. The other 14 were off by a median factor of about 6,000, and by up to 10¹⁰ or more, nearly all too low, as were all 7 at attractive centres.", "barriers": "Missed. The cross-sections' own had a value for only 11, which missed by 0.02 eV on average, or as much as their size. Of the 16 classical barriers on the curves, 8 were under 0.1 eV, and the rest were 0.12 to 2.3 eV. So a high barrier or a small cross-section here doesn't show that the real capture is slow."}, "known_error": "A random sample, of 69 levels of 25 defects, was repeated in HSE06 in a cell about twice as large, at one k-point. In gaps over 2 eV the levels moved by 0.3% of the gap on average, the relaxation energies by 1.5% of their mean and the barriers by 5% of theirs. In narrower gaps those were 1.3%, 7% and 27%, the last mostly in a few cases. Cross-sections typically moved under twofold, but at worst by over 10⁵ (in Ge). By the later, fuller set of those repeats, about one in nine distances between the minima, and one in seven Huang–Rhys factors, moved by 10% or more. Searching 26 crossings in all coordinates changed their barriers by about 20% of their mean, and lowered 5 by over 0.1 eV. In a small cell, VASP's HSE06 repeated 172 sums of the two relaxation energies to 0.3% of their mean in the wider gaps, and to 0.5% in the narrower. In one more it ended in another electronic state, and was 55% higher. A barrier that rests on an extended curve is rough. Searching 47 defects again, with three times the random moves, found a state that was over 0.1 eV lower at 5 of their 154 stable charges (3%), all in oxides.", "definitions": "Q is the mass-weighted distance along the straight line from the higher charge's minimum (x = 0) to the lower's (x = 1). A charge's relaxation energy is its energy at the other's structure above its own minimum. Its phonon energy is from the cell's curvature along Q about that minimum, and its Huang–Rhys factor counts the phonons in its relaxation. A barrier on the curves is the least classical energy at which the two states meet, with the carrier at its band's edge. Tunnelling or a crossing off the line can make a real activation energy far lower, and a repulsive centre's field adds to it. Marcus's is (released − λ)²/4λ, for the mean relaxation energy λ, where the two are within twofold. A capture is inverted if it releases more than the final charge's relaxation energy. Light's energies are vertical ones, between the level and that band's edge. They're given where they lie in the gap and both charges keep the carrier on the defect, and don't show that it glows. A width is at half height, for a Gaussian. It takes one vibration along the line for all those in the cell, and so is narrower than they would give wherever soft and stiff ones both take part. A cross-section is for direct capture by many phonons alone, into one final structure, and is the coefficient over √(3kT/m), with the density-of-states mass. It leaves out capture through excited or hydrogen-like states, other vibrations, Auger capture and light, so a real one can be far larger. The carrier is taken to be in its band, though many oxides trap holes by themselves. A host's atom between the sites, with an empty site beside it, has sometimes just swung aside by about 1 Å, with its bonds whole. A small v is a vacancy.", "notes_with_values_in_HSE06_unless_they_name_another_method": ["In this host HSE06 traps a hole with no defect, about 0.29 eV from its band's edge. So a defect binds one only by as much as its level is deeper than that."], "band_gap_eV": {"HSE06": 5.24, "DD-r²SCAN": 6.03, "HISS": 5.89, "r²SCAN": 4.23}, "level_above_valence_band_eV": {"HSE06": 2.86, "DD-r²SCAN": 3.08, "HISS": 3.01, "r²SCAN": 2.47}, "distance_between_the_minima_u½Å": {"HSE06": 3.02, "DD-r²SCAN": 2.84, "HISS": 2.85, "r²SCAN": 2.77}, "longest_move_of_an_atom_Å": {"HSE06": 0.24, "DD-r²SCAN": 0.24, "HISS": 0.24, "r²SCAN": 0.23}, "part_of_each_relaxation_energy_from_ions_beyond_the_cell_eV": 0.31, "states": [{"charge": 1, "net_spin_μB": 2, "structure_in_HSE06": "One Cr lies 0.79 Å from a 7-fold site of La, with 4 O at 1.77 to 1.81 Å.", "relaxation_energy_eV": {"HSE06": 1.63, "DD-r²SCAN": 1.67, "HISS": 1.76, "r²SCAN": 1.43}, "phonon_energy_meV": {"HSE06": 38, "DD-r²SCAN": 41, "HISS": 42, "r²SCAN": 38}, "Huang_Rhys_factor": {"HSE06": 40.0, "DD-r²SCAN": 38.0, "HISS": 39.0, "r²SCAN": 35.0}}, {"charge": 0, "net_spin_μB": 3, "structure_in_HSE06": "One Cr lies 0.72 Å from a 7-fold site of La, with 4 O at 1.86 to 1.94 Å.", "relaxation_energy_eV": {"HSE06": 1.66, "DD-r²SCAN": 1.72, "HISS": 1.82, "r²SCAN": 1.37}, "phonon_energy_meV": {"HSE06": 34, "DD-r²SCAN": 37, "HISS": 38, "r²SCAN": 34}, "Huang_Rhys_factor": {"HSE06": 45.0, "DD-r²SCAN": 43.0, "HISS": 45.0, "r²SCAN": 36.0}}], "electron_capture": {"reaction": "Cr_La(+1) + e⁻ → Cr_La(0)", "centre": "attractive", "energy_released_eV": {"HSE06": 2.38, "DD-r²SCAN": 2.95, "HISS": 2.88, "r²SCAN": 1.76}, "barrier_rests_on_an_extended_curve_in": "HSE06, DD-r²SCAN, HISS and r²SCAN", "barrier_on_the_curves_eV": {"HSE06": 0.09, "r²SCAN": 0.04}, "Marcus's_barrier_eV": {"HSE06": 0.08, "DD-r²SCAN": 0.23, "HISS": 0.17, "r²SCAN": 0.02}, "emitted_light_eV": {"HSE06": 0.72, "DD-r²SCAN": 1.22, "HISS": 1.06, "r²SCAN": 0.39}, "its_width_at_0_K_eV": {"DD-r²SCAN": 0.63, "HISS": 0.66}, "absorbed_light_that_frees_the_carrier_eV": {"HSE06": 4.01, "DD-r²SCAN": 4.62, "HISS": 4.64, "r²SCAN": 3.19}, "doubts_on_the_cross_section": "An attractive centre often captures much faster through its hydrogen-like states.", "direct_multiphonon_cross_section_at_300_K_cm²": {"HSE06": 2.7e-15, "DD-r²SCAN": 5.2e-17, "HISS": 3e-16, "r²SCAN": 1.1e-14}, "its_range_among_the_hybrids_in_decades": 1.7, "in_HSE06": {"coupling_eV_per_u½Å": 0.015, "coupling_taken_at": "Cr_La(0)", "Sommerfeld_factor_at_300_K": 6.4, "coefficient_at_300_K_cm³_per_s": 3.1e-08, "cross_section_cm²": {"150 K": 2.7e-15, "450 K": 3e-15}, "its_activation_energy_near_300_K_eV": 0.01}}, "hole_capture": {"reaction": "Cr_La(0) + h⁺ → Cr_La(+1)", "centre": "neutral", "energy_released_eV": {"HSE06": 2.86, "DD-r²SCAN": 3.08, "HISS": 3.01, "r²SCAN": 2.47}, "barrier_rests_on_an_extended_curve_in": "HSE06, DD-r²SCAN and r²SCAN", "Marcus's_barrier_eV": {"HSE06": 0.22, "DD-r²SCAN": 0.28, "HISS": 0.21, "r²SCAN": 0.2}, "emitted_light_eV": {"HSE06": 1.23, "DD-r²SCAN": 1.41, "HISS": 1.25, "r²SCAN": 1.04}, "its_width_at_0_K_eV": {"HSE06": 0.58, "DD-r²SCAN": 0.6, "HISS": 0.62, "r²SCAN": 0.54}, "absorbed_light_that_frees_the_carrier_eV": {"HSE06": 4.51, "DD-r²SCAN": 4.81, "HISS": 4.83, "r²SCAN": 3.83}, "doubts_on_the_cross_section": "The coupling is that of one of several orbitals of nearly the same energy, so the carrier's own may differ.", "direct_multiphonon_cross_section_at_300_K_cm²": {"HSE06": 4.4e-19, "DD-r²SCAN": 5.2e-20, "HISS": 5.2e-19, "r²SCAN": 1.4e-18}, "its_range_among_the_hybrids_in_decades": 1.0, "in_HSE06": {"coupling_eV_per_u½Å": 0.0042, "coupling_taken_at": "Cr_La(+1)", "Sommerfeld_factor_at_300_K": 1.0, "coefficient_at_300_K_cm³_per_s": 3.4e-12, "cross_section_cm²": {"150 K": 7.8e-20, "450 K": 1.9e-18}, "its_activation_energy_near_300_K_eV": 0.09}}, "agreement_between_methods": {"the_level_lies": {"in the gap's upper half": "HSE06, DD-r²SCAN, HISS and r²SCAN"}, "the_lower_barrier_on_the_curves_is": {"the electron's": "HSE06, DD-r²SCAN, HISS and r²SCAN"}, "the_electron's_capture_is": {"inverted": "HSE06, DD-r²SCAN, HISS and r²SCAN"}, "the_hole's_capture_is": {"inverted": "HSE06, DD-r²SCAN, HISS and r²SCAN"}, "range_of_λ_among_the_hybrids_as_percent_of_its_mean": 8}, "atoms_in_HSE06": {"orbital_that_takes_the_carrier": "By Löwdin's projections at x = 0.5 and one k-point, which can make like atoms differ, it has 62% on Cr1 (mostly d), 11% on O3 (mostly p), 9% on O2 (mostly p) and 8% on O1 (mostly p), and 1% on the half of the atoms that is furthest from the defect.", "bonds_and_near_distances_that_change_most_Å_from_+1_to_0": ["O3–Cr1 1.766 → 1.939", "La6–O2 2.631 → 2.463", "La4–O1 2.625 → 2.461", "O3–La5 2.631 → 2.474", "Cr1–O2 1.766 → 1.923", "O1–Cr1 1.766 → 1.922"], "columns": "atom | place at x = 0, in Å from the defect's middle | move to x = 1, in Å | moments at x = 0 and 1, in μB | Bader charges likewise", "nearest_atoms": ["Cr1 | 0.00 0.00 0.00 | -0.05 0.03 0.07 | 1.81 2.69 | 2.01 1.81", "O1 | 0.00 -1.76 0.17 | 0.07 -0.13 -0.04 | 0.03 0.06 | -1.26 -1.37", "O2 | 1.52 0.88 0.16 | 0.15 0.01 -0.03 | 0.03 0.06 | -1.26 -1.37", "O3 | -1.52 0.88 0.16 | -0.20 0.12 -0.06 | 0.03 0.04 | -1.26 -1.39", "O4 | 0.00 0.00 -1.81 | -0.04 0.03 0.02 | 0.06 0.05 | -1.28 -1.32", "La1 | 2.01 1.15 -2.45 | -0.02 -0.03 0.06 | 0.01 0.01 | 2.14 2.14", "La2 | -2.01 1.15 -2.45 | -0.01 0.02 0.04 | 0.01 0.01 | 2.14 2.14", "La3 | 0.00 -2.32 -2.47 | 0.02 0.04 0.06 | 0.01 0.01 | 2.15 2.14", "O5 | 0.00 2.64 2.36 | 0.00 -0.05 -0.01 | 0.00 0.00 | -1.44 -1.45", "La4 | 1.99 -3.34 0.81 | -0.04 0.02 -0.03 | 0.00 0.01 | 2.16 2.15", "La5 | -3.89 -0.06 0.82 | 0.02 0.03 -0.04 | 0.00 0.01 | 2.16 2.15", "La6 | 3.89 -0.06 0.82 | -0.03 0.01 -0.03 | 0.00 0.01 | 2.16 2.15"]}, "curves_in_HSE06": {"columns": "x | Q in u½Å | the cell's energy in eV above its own minimum, of Cr_La(+1) | of Cr_La(0). Brackets mark a point that the curve leaves out, as one charge's electrons are changing their state there or before it, and a dash one that wasn't obtained.", "points": ["-1.20 | -3.63 | 2.612 | –", "-0.90 | -2.72 | 1.414 | –", "-0.61 | -1.83 | 0.615 | –", "-0.31 | -0.94 | 0.154 | (2.264)", "0.00 | 0.00 | 0.000 | 1.348", "0.25 | 0.75 | 0.093 | 0.750", "0.50 | 1.51 | 0.358 | 0.327", "0.75 | 2.26 | 0.775 | 0.080", "1.00 | 3.02 | 1.325 | 0.000", "1.33 | 4.01 | 2.217 | 0.132", "1.71 | 5.14 | (3.370) | 0.587", "2.10 | 6.34 | – | 1.387", "2.53 | 7.63 | – | 2.587"]}, "host_crystal": {"primitive_cell_Å": ["3.9352 0.0000 0.0000", "-1.9676 3.4080 0.0000", "0.0000 0.0000 6.1270"], "supercell_matrix": [[2, 4, 0], [2, -2, 0], [-1, -2, -2]], "nearest_image_Å": 13.6, "means_over_directions_in_r²SCAN": {"optical_permittivity": 4.45, "static_permittivity": 26.2, "mean_longitudinal_optical_phonon_meV": 64}, "masses_of_one_band_and_valley_in_HSE06": {"electron": {"density_of_states": 1.0, "harmonic_mean": 1.0}, "hole": {"density_of_states": 2.3, "harmonic_mean": 1.9}}}, "run_times": ["HSE06 relaxation and search for lower electronic states in our DFT code, 3 runs (120 atoms): 39 to 54 s each on one H100.", "HSE06 in our DFT code: both charges' relaxations, the points of both curves, and the searches for lower electronic states (120 atoms): 295 s on one H100.", "HSE06 relaxation of the perfect supercell, and band edges in the primitive cell, in our DFT code (120 atoms): 19 s on one H200.", "HSE06 electron–phonon couplings with the band edges in our DFT code (120 atoms): 254 s on one H100.", "DD-r²SCAN in our DFT code: both charges' relaxations, the points of both curves, and the searches for lower electronic states (120 atoms): 438 s on one H100.", "DD-r²SCAN relaxation of the perfect supercell, and band edges in the primitive cell, in our DFT code (120 atoms): 19 s on one H200.", "HISS in our DFT code: both charges' relaxations, the points of both curves, and the searches for lower electronic states (120 atoms): 404 s on one H100.", "HISS relaxation of the perfect supercell, and band edges in the primitive cell, in our DFT code (120 atoms): 31 s on one H200.", "r²SCAN in our DFT code: both charges' relaxations, the points of both curves, and the searches for lower electronic states (120 atoms): 1,556 s on 32 vCPUs (AMD EPYC 9755).", "r²SCAN relaxation of the perfect supercell, and band edges in the primitive cell, in our DFT code (120 atoms): 18 s on 32 vCPUs (AMD EPYC)."]}